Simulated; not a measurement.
{"material": "ZrO2 with Ba on 6.25% of the cation sites and W on 6.25% of the cation sites, stress-free", "series": ["Fluorite oxides with 2 Ba on cation sites and 2 W on cation sites, in a cell of 32 formula units, stress-free: the host changes", "ZrO2 with 2 X on cation sites and 2 W on cation sites, in a cell of 32 formula units, stress-free: the element X changes", "ZrO2 with n Ba on cation sites and n W on cation sites, in a cell of 32 formula units, stress-free: the number n changes"], "method": "Plane-wave PAW DFT in our DFT code, with static nuclei, in a neutral periodic cell of 32 formula units, Zr28Ba2W2O64. Structures were searched with the learned potential PET-MAD, which also proposed the steps, and relaxed on r²SCAN+rVV10's forces at the k-point (¼, ¼, ¼). Values in r²SCAN, PBEsol and LDA are each relaxed again in that functional, on its own lattice, and HSE06's are single points on the r²SCAN+rVV10 structures. Energies, gaps and charges are taken on four k-points that include Γ, after a search for lower electronic states, which also tries spin in the main method, and in the others if the gap is narrow. A gap is between the last filled and the first empty level there, a defect's included. The smooth cutoff is centred at 570 eV, or 510 eV in HSE06. The cell's edges are free and its angles held. The polar phase's long axis is a, its polar and spacer layers alternate along b, and its polar axis is c. Space groups are those of the pure oxides. The starting state was tested for a plateau by relaxing its atoms further, towards 0.001 eV/Å, and then its cell if they moved, and any fall of over 0.5 meV per formula unit was kept. The reversed states and any minimum on a route weren't tested so. The cations are in one fixed quasi-random arrangement. Coordinations are Hoppe's effective ones, with their weighted bond lengths. The dopants' and vacancies' sites aren't searched again in the reversed state, so it can differ in energy. Uniform reversal is a climbing elastic band on which the rows of anions along c are held in step, as is the ions' net shift along a and b. The atoms are otherwise free. A barrier is its top over the starting state. That top wasn't tested for a second unstable direction, so a lower way may lie beside it. The polarisation is half the charge that a reversal moves along c, by Berry phases. Those phases, and the images' and the reversed state's energies, are at (¼, ¼, ¼). The steepest slope is the field along c at which the band's own path would run downhill throughout. Nothing is relaxed in a field, so it only estimates the intrinsic coercive field. Real films switch by nuclei and moving walls, at lower fields. The free path holds no atoms, and its barrier depends on the cell's size. It was searched with PET-MAD, on which its way between the saddles rests. The other methods have only the saddle that is highest in the main one.", "known_errors": ["The checks against measurements give mean differences, for r²SCAN+rVV10 unless another method is named. Our marks were set beforehand. A value's is in brackets, and changes between compositions or stresses have to be within 50% of their size, with 80% going the right way.", "The polarisation by the tetragonal route, against spontaneous ones inferred from Y-doped HfO2 films: 12% off on 3 values (mark 20%). This met our marks.", "That polarisation, against √3 times the remanent one of (111) HfO2 films with Ce, Y or Zr: 2.1 times as large on 5 values (mark 20%); the changes are 46% off; 2 of 2 go the right way. This missed our marks. A remanent value counts only the part of a film that is polar and switches.", "The steepest slope of a uniform reversal's energy against its polarisation, on the route where it's least, against the coercive fields along c of (111) HfO2 films with Ce, Y or Zr: 7.7 times as large on 5 values (mark 50%). This missed our marks. Films switch by nuclei and moving walls.", "Barriers have no measured values. Other dopants weren't checked, nor the effects of vacancies or strain.", "VASP's r²SCAN+rVV10 differs by 4% on 22 barriers (of 74 meV per formula unit on average).", "In undoped crystals, on 24 barriers (of 106 meV per formula unit on average), the differences from the RPA are 5% for r²SCAN+rVV10, 7% for r²SCAN, 5% for PBEsol, 9% for LDA and 12% for HSE06.", "The free path is searched twice, the second time harder, and the lower sound one is kept. ", "Our DFT code warns that the Berry phases' mesh is coarse, but 2×2×4 k-points changed 15 polarisations by 0.3% at most.", "Another quasi-random arrangement of the dopants changed 48 uniform barriers by 11% on average, and 37 meV per formula unit at most."], "doubts": ["Some of these results are doubtful; see the notes after them."], "starting_state": {"r²SCAN+rVV10": {"a_b_c_A": [5.332, 5.117, 5.145], "volume_per_cation_site_A3": 35.09, "by_element": {"Ba": {"coordination": 7.1, "bond_A": 2.52, "bader_charge_e": 1.55}, "Zr": {"coordination": 6.4, "bond_A": 2.14, "bader_charge_e": 2.68}, "W": {"coordination": 5.5, "bond_A": 1.926, "bader_charge_e": 3.12}, "O": {"coordination": 3.0, "bond_A": 2.118, "bader_charge_e": -1.32}}, "mean_anion_shifts_from_fluorite_A": {"tetragonal_along_a": 0.364, "polar_along_c": 0.244, "antipolar_along_c": 0.243}}, "gap_eV": {"r²SCAN+rVV10": 2.95, "HSE06": 3.99}}, "uniform_reversal": {"by the tetragonal structure": {"motion": "The threefold oxygens go back through their fluorite sites, and the same layers end polar.", "barrier_meV_per_formula_unit": {"r²SCAN+rVV10": 5.1, "PBEsol": 7.1, "LDA": 10.7, "HSE06": 3.7}, "polarisation_uC_per_cm2": {"r²SCAN+rVV10": 39.6, "PBEsol": 43.6, "LDA": 50.8}, "steepest_slope_as_a_field_there_and_back_MV_per_cm": {"r²SCAN+rVV10": [8.1, 9.4], "PBEsol": [8.8, 9.3], "LDA": [11.1, 9.1]}, "reversed_state's_energy_meV_per_formula_unit": {"r²SCAN+rVV10": -17.4, "PBEsol": -15.6, "LDA": -14.6}, "r²SCAN+rVV10": {"tetragonal_minimum": "a distorted one, in which only 64% of the Hf and Zr that could have eight bonds keep them", "note": "A structure on the way lies below both polar states, so they're only metastable against it.", "anions'_mean_travel_against_the_cations_A": 0.442, "effective_charge_of_an_anion_over_that_travel_e": -1.96, "images": {"charge_switched_uC_per_cm2": [0.0, 7.0, 14.9, 23.4, 32.0, 38.1, 42.9, 48.9, 55.2, 61.2, 68.3, 74.1, 79.2], "energy_meV_per_formula_unit": [0.0, 2.5, 5.0, 0.9, -9.1, -20.3, -27.0, -20.9, -10.7, -7.9, -9.7, -14.4, -17.4], "largest_force_left_eV_per_A": 0.05}}, "top": {"r²SCAN+rVV10": {"a_b_c_A": [5.332, 5.138, 5.142], "volume_per_cation_site_A3": 35.22, "by_element": {"Ba": {"coordination": 7.5, "bond_A": 2.542, "bader_charge_e": 1.55}, "Zr": {"coordination": 6.2, "bond_A": 2.133, "bader_charge_e": 2.69}, "W": {"coordination": 4.8, "bond_A": 1.876, "bader_charge_e": 3.11}, "O": {"coordination": 2.9, "bond_A": 2.107, "bader_charge_e": -1.32}}, "mean_anion_shifts_from_fluorite_A": {"tetragonal_along_a": 0.341, "polar_along_c": 0.158, "antipolar_along_c": 0.151}}, "gap_eV": {"r²SCAN+rVV10": 3.12, "HSE06": 4.17}}}, "with the layers changing roles": {"motion": "The spacer layers turn polar as the polar ones turn into spacers. Halfway is the Pbcn structure, or the tetragonal one where the antipolar shift vanishes.", "barrier_meV_per_formula_unit": {"r²SCAN+rVV10": 13.0, "r²SCAN": 9.7, "PBEsol": 13.8, "LDA": 17.6, "HSE06": 11.9}, "polarisation_uC_per_cm2": {"r²SCAN+rVV10": 47.9, "r²SCAN": 43.3, "PBEsol": 49.2, "LDA": 54.2}, "steepest_slope_as_a_field_there_and_back_MV_per_cm": {"r²SCAN+rVV10": [6.3, 8.8], "r²SCAN": [6.9, 7.2], "PBEsol": [6.4, 7.6], "LDA": [7.3, 9.1]}, "reversed_state's_energy_meV_per_formula_unit": {"r²SCAN+rVV10": -9.1, "r²SCAN": -6.0, "PBEsol": -9.0, "LDA": -8.0}, "antipolar_shift_near_halfway_A": {"r²SCAN+rVV10": 0.03, "r²SCAN": 0.02, "PBEsol": 0.02, "LDA": 0.02}, "r²SCAN+rVV10": {"anions'_mean_travel_against_the_cations_A": 0.531, "effective_charge_of_an_anion_over_that_travel_e": -1.98, "images": {"charge_switched_uC_per_cm2": [0.0, 5.4, 10.7, 16.4, 22.8, 30.0, 35.1, 37.7, 39.8, 46.2, 52.0, 59.1, 66.4, 72.2, 79.4, 85.3, 90.5, 95.8], "energy_meV_per_formula_unit": [0.0, 1.8, 5.2, 7.0, 5.9, 3.6, 0.4, -4.0, -8.7, -11.0, -3.6, 5.0, 11.2, 12.8, 9.7, 2.0, -5.7, -9.1], "largest_force_left_eV_per_A": 0.08}}, "top": {"r²SCAN+rVV10": {"a_b_c_A": [5.323, 5.145, 5.135], "volume_per_cation_site_A3": 35.16, "by_element": {"Ba": {"coordination": 7.6, "bond_A": 2.547, "bader_charge_e": 1.55}, "Zr": {"coordination": 6.1, "bond_A": 2.132, "bader_charge_e": 2.68}, "W": {"coordination": 5.2, "bond_A": 1.905, "bader_charge_e": 3.11}, "O": {"coordination": 2.9, "bond_A": 2.11, "bader_charge_e": -1.32}}, "mean_anion_shifts_from_fluorite_A": {"tetragonal_along_a": 0.328, "polar_along_c": -0.149, "antipolar_along_c": 0.14}}, "gap_eV": {"r²SCAN+rVV10": 3.0, "HSE06": 4.05}}}, "across the cation planes": {"motion": "The threefold oxygens go on through a plane of cations, by the Pbcm structure. That moves charge the opposite way to the other two routes.", "barrier_meV_per_formula_unit": {"r²SCAN+rVV10": 101.7, "PBEsol": 103.9, "LDA": 103.2, "HSE06": 134.1}, "polarisation_uC_per_cm2": {"r²SCAN+rVV10": 76.6, "PBEsol": 75.1, "LDA": 70.0}, "steepest_slope_as_a_field_there_and_back_MV_per_cm": {"r²SCAN+rVV10": [12.8, 9.8], "PBEsol": [13.4, 10.9], "LDA": [13.2, 12.7]}, "reversed_state's_energy_meV_per_formula_unit": {"r²SCAN+rVV10": -2.3, "PBEsol": -2.3, "LDA": 0.1}, "r²SCAN+rVV10": {"anions'_mean_travel_against_the_cations_A": 0.833, "effective_charge_of_an_anion_over_that_travel_e": -2.02, "images": {"charge_switched_uC_per_cm2": [0.0, 8.2, 17.1, 27.4, 40.2, 55.4, 75.2, 88.5, 102.1, 115.1, 126.1, 136.3, 145.3, 153.2], "energy_meV_per_formula_unit": [0.0, 4.8, 19.3, 46.2, 78.7, 96.2, 101.4, 98.3, 82.7, 59.3, 36.6, 16.8, 2.1, -2.3], "largest_force_left_eV_per_A": 0.06}}, "top": {"r²SCAN+rVV10": {"a_b_c_A": [5.307, 5.021, 5.13], "volume_per_cation_site_A3": 34.17, "by_element": {"Ba": {"coordination": 7.1, "bond_A": 2.545, "bader_charge_e": 1.53}, "Zr": {"coordination": 6.2, "bond_A": 2.138, "bader_charge_e": 2.67}, "W": {"coordination": 5.7, "bond_A": 1.918, "bader_charge_e": 3.11}, "O": {"coordination": 2.9, "bond_A": 2.107, "bader_charge_e": -1.31}}, "mean_anion_shifts_from_fluorite_A": {"tetragonal_along_a": 0.362, "polar_along_c": 0.647, "antipolar_along_c": 0.65}}, "gap_eV": {"r²SCAN+rVV10": 2.75, "HSE06": 3.75}}}}, "easiest_uniform_route": {"r²SCAN+rVV10": "by the tetragonal structure", "PBEsol": "by the tetragonal structure", "LDA": "by the tetragonal structure", "HSE06": "by the tetragonal structure"}, "lowest_free_path_found": {"search": "PET-MAD relaxed 14 paths, towards 3 reversed states. The one that was kept, by its r²SCAN+rVV10 top, began as the route by the tetragonal structure, taken as a moving front. It has 1 high summit in PET-MAD, of which r²SCAN+rVV10 refined 1.", "barrier_meV_per_formula_unit": {"r²SCAN+rVV10": 1.1, "r²SCAN": 0.2, "PBEsol": 2.5, "LDA": 6.3}, "note": "Its rows of oxygen are in step at its top, as at a saddle of uniform reversal, though a single atom can lead the motion there. That top is lower than the bands above found.", "PET-MAD": {"deepest_well_on_the_way_under_both_polar_states_meV_per_formula_unit": 5}, "r²SCAN+rVV10": {"barrier_eV_per_cell": 0.04, "rows_of_oxygen_at_the_top": {"under a fifth of the way": 6, "on their way": 2, "over four fifths of the way": 0}}, "top": {"r²SCAN+rVV10": {"a_b_c_A": [5.331, 5.127, 5.149], "volume_per_cation_site_A3": 35.18, "by_element": {"Ba": {"coordination": 7.4, "bond_A": 2.538, "bader_charge_e": 1.55}, "Zr": {"coordination": 6.3, "bond_A": 2.137, "bader_charge_e": 2.69}, "W": {"coordination": 5.0, "bond_A": 1.892, "bader_charge_e": 3.11}, "O": {"coordination": 2.9, "bond_A": 2.112, "bader_charge_e": -1.32}}, "mean_anion_shifts_from_fluorite_A": {"tetragonal_along_a": 0.35, "polar_along_c": 0.191, "antipolar_along_c": 0.184}}, "gap_eV": {"r²SCAN+rVV10": 3.09, "HSE06": 4.14}}}, "changes": {"from": "ZrO2, stress-free", "the barrier to uniform reversal by the tetragonal structure, in meV per formula unit": {"r²SCAN+rVV10": -37.1, "PBEsol": -34.4, "LDA": -28.3, "HSE06": -37.4, "methods_agree_on_the_sign": "yes among these, but there is no value in r²SCAN"}, "the barrier to uniform reversal with the layers changing roles, in meV per formula unit": "Not compared, as the two cases' bands pass by different structures halfway.", "the barrier to uniform reversal across the cation planes, in meV per formula unit": {"r²SCAN+rVV10": -27.4, "PBEsol": -30.9, "LDA": -27.5, "HSE06": -29.7, "methods_agree_on_the_sign": "yes among these, but there is no value in r²SCAN"}, "the barrier on the lowest free path found, in meV per formula unit": {"r²SCAN+rVV10": -41.1, "r²SCAN": -40.6, "PBEsol": -39.1, "LDA": -32.0, "methods_agree_on_the_sign": "yes"}, "the polarisation that reverses by the tetragonal structure, in μC/cm²": {"r²SCAN+rVV10": -14.1, "PBEsol": -10.9, "LDA": -5.6, "methods_agree_on_the_sign": "yes among these, but there is no value in r²SCAN"}, "the polarisation that reverses across the cation planes, in μC/cm²": {"r²SCAN+rVV10": 10.1, "PBEsol": 8.9, "LDA": 3.9, "methods_agree_on_the_sign": "yes among these, but there is no value in r²SCAN"}}, "r²SCAN+rVV10_structure_at_the_top_by_the_tetragonal_structure": {"cell_A": [[10.664, 0.0, 0.0], [0.0, 10.277, 0.0], [0.0, 0.0, 10.284]], "fractional_positions": {"Ba": "0.0070 0.0017 0.0097; 0.5023 0.4951 0.4989", "Zr": "0.0081 0.0032 0.5107; 0.9894 0.2458 0.2625; 0.9928 0.2455 0.7538; 0.0004 0.5050 0.0066; 0.0044 0.5026 0.5122; 0.9934 0.7459 0.2621; 0.9876 0.7438 0.7542; 0.2414 0.0097 0.2512; 0.2419 0.0062 0.7528; 0.2622 0.2447 0.9972; 0.2653 0.2289 0.5040; 0.2341 0.5023 0.7616; 0.2671 0.7485 0.0099; 0.2572 0.7518 0.5039; 0.5098 0.0113 0.0094; 0.5098 0.9972 0.5009; 0.5084 0.2479 0.2537; 0.4883 0.2425 0.7581; 0.5077 0.5126 0.0030; 0.5059 0.7527 0.2496; 0.7408 0.0140 0.2545; 0.7466 0.0005 0.7621; 0.7604 0.2539 0.0013; 0.7639 0.2393 0.5106; 0.7420 0.5106 0.2490; 0.7412 0.5037 0.7550; 0.7656 0.7548 0.0070; 0.7626 0.7427 0.4986", "W": "0.2197 0.5003 0.2617; 0.4907 0.7459 0.7536", "O": "0.1520 0.1599 0.1481; 0.1091 0.1363 0.3875; 0.1423 0.1289 0.6304; 0.1310 0.1608 0.8725; 0.0682 0.4131 0.1829; 0.1737 0.3987 0.4057; 0.0833 0.3944 0.6630; 0.1687 0.4077 0.9257; 0.1591 0.6248 0.1406; 0.1014 0.6313 0.3872; 0.1483 0.6330 0.6338; 0.0958 0.6413 0.8903; 0.1148 0.8695 0.1806; 0.1727 0.8987 0.4219; 0.0792 0.8927 0.6661; 0.1901 0.8843 0.8981; 0.3950 0.1440 0.1302; 0.3585 0.0750 0.3917; 0.3951 0.1193 0.6285; 0.3638 0.1022 0.8847; 0.3149 0.3999 0.1605; 0.4006 0.3124 0.3941; 0.3291 0.3593 0.6601; 0.4180 0.3518 0.9165; 0.4145 0.6496 0.1125; 0.3313 0.6103 0.3483; 0.3934 0.6409 0.6512; 0.3518 0.6102 0.8835; 0.3530 0.8913 0.1345; 0.4271 0.8278 0.4175; 0.3364 0.8662 0.6526; 0.4326 0.8435 0.8933; 0.6402 0.1392 0.1224; 0.6058 0.1247 0.3737; 0.6472 0.1138 0.6222; 0.6051 0.1419 0.8787; 0.5685 0.4113 0.1679; 0.6831 0.3673 0.3858; 0.6008 0.3753 0.6849; 0.6712 0.4136 0.9267; 0.6516 0.6354 0.1161; 0.6287 0.6502 0.3624; 0.6485 0.6473 0.6426; 0.5925 0.6492 0.8705; 0.5916 0.9021 0.1646; 0.6700 0.8973 0.4168; 0.5715 0.8805 0.6753; 0.6659 0.9085 0.9243; 0.8725 0.1383 0.1511; 0.8598 0.1052 0.3925; 0.8987 0.1180 0.6347; 0.8477 0.1322 0.8709; 0.8366 0.3773 0.1438; 0.9297 0.3452 0.4202; 0.8388 0.3638 0.6530; 0.9216 0.3577 0.9054; 0.9008 0.6295 0.1321; 0.8607 0.6007 0.3860; 0.8935 0.6166 0.6343; 0.8495 0.6079 0.8897; 0.8399 0.8645 0.1621; 0.9240 0.8472 0.4141; 0.8268 0.8662 0.6434; 0.8881 0.8512 0.8784"}}, "notes_on_the_results": {"doubts": ["In r²SCAN, the reversed state of the route by the tetragonal structure distorted past our own limits for counting it as that phase, or changed its variant. It ended 0.35 Å rms from the pure polar phase, with 4 atoms over 0.7 Å from its sites, and 47% of the way to the tetragonal phase.", "The free path reaches the same state as the route by the tetragonal structure over a lower top whose rows are also in step, so that band's barrier may be only an upper bound. The rest of the free path needn't be uniform, though.", "In r²SCAN, the reversed state of the route across the cation planes relaxed to a structure nearer to the tetragonal phase. It ended 0.32 Å rms from the pure tetragonal phase, with 2 atoms over 0.7 Å from its sites, and 27% of the way to the polar phase.", "The structure found as the free path's top lies no higher than an end of its path in HSE06 (-0.1 meV per formula unit), so it's no top there, and isn't given as a barrier."]}, "run_times": ["tighter r²SCAN+rVV10 relaxations of the phases in our DFT code, 12 runs (96 atoms): 54 to 98 s each on 8 vCPUs (AMD EPYC 9755, Intel Xeon 6975P-C).", "one route's r²SCAN+rVV10 relaxations and elastic bands in our DFT code, with starts and steps from PET-MAD, 4 runs (96 atoms): 778 to 2,548 s each on 8 vCPUs (AMD EPYC 9755).", "a search for paths with PET-MAD, and its r²SCAN+rVV10 saddles in our DFT code, 2 runs (96 atoms): 863 to 1,436 s each on 16 vCPUs (Intel Xeon 6975P-C).", "r²SCAN+rVV10 single points in our DFT code, with a search for lower electronic states and Bader charges (96 atoms): 1,777 s on 8 vCPUs (AMD EPYC 9755).", "the phases, bands and saddle relaxed again in r²SCAN, in our DFT code, with steps from PET-MAD (96 atoms): 1,688 s on 8 vCPUs (AMD EPYC 9755).", "tighter r²SCAN relaxations of the phases in our DFT code (96 atoms): 333 s on 8 vCPUs (AMD EPYC 9755).", "r²SCAN single points in our DFT code, with a search for lower electronic states (96 atoms): 477 s on 8 vCPUs (AMD EPYC 9755).", "the phases, bands and saddle relaxed again in PBEsol, in our DFT code, with steps from PET-MAD (96 atoms): 2,036 s on 8 vCPUs (AMD EPYC 9755).", "tighter PBEsol relaxations of the phases in our DFT code (96 atoms): 171 s on 8 vCPUs (AMD EPYC 9755).", "PBEsol single points in our DFT code, with a search for lower electronic states (96 atoms): 165 s on 8 vCPUs (AMD EPYC 9755).", "the phases, bands and saddle relaxed again in LDA, in our DFT code, with steps from PET-MAD (96 atoms): 2,376 s on 8 vCPUs (AMD EPYC 9755).", "tighter LDA relaxations of the phases in our DFT code (96 atoms): 145 s on 8 vCPUs (AMD EPYC 9755).", "LDA single points in our DFT code, with a search for lower electronic states (96 atoms): 145 s on 8 vCPUs (AMD EPYC 9755).", "HSE06 single points in our DFT code, with a search for lower electronic states (96 atoms): 59 s on one H100.", "r²SCAN+rVV10 single points in our DFT code, with a search for lower electronic states and Berry phases (96 atoms): 2,846 s on 8 vCPUs (AMD EPYC 9755).", "r²SCAN single points in our DFT code, with a search for lower electronic states and Berry phases (96 atoms): 861 s on 8 vCPUs (AMD EPYC 9755).", "PBEsol single points in our DFT code, with a search for lower electronic states and Berry phases (96 atoms): 654 s on 8 vCPUs (AMD EPYC 9755).", "LDA single points in our DFT code, with a search for lower electronic states and Berry phases (96 atoms): 599 s on 8 vCPUs (AMD EPYC 9755).", "r²SCAN+rVV10 single points in our DFT code, with a search for lower electronic states, 2 runs (96 atoms): 209 to 243 s each on 8 vCPUs (AMD EPYC 9755)."]}